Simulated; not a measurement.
{"formula": "Sr8Au2Zn", "space_group": "C2/m", "property": "relaxed structure and formation energy", "method": {"name": "r²SCAN", "program": "dft", "known_error": "On alloys and other crystals with few anions or none in our tests, it missed measured formation enthalpies by 0.05 eV per atom and volumes by 1.5% on average. Its competing phases and elements may have used any of our builds. Put on one zero, their energies agreed within 0.13 meV per atom in nine of ten, but about one magnetic run in fifty ended in another state."}, "notes": ["A learned potential took the relaxation's first steps, and DFT finished it. No distortion of lower symmetry was looked for, except any that an order of spins or orbitals brings, so the crystal may be unstable against one.", "The values with spin–orbit coupling rest on a further run, with no atom moved and the spins started along c. All the others leave it out.", "The hull is built from a list of measured and predicted phases of these elements, in the same method. Most of those were relaxed by a learned potential and then loosely by DFT, which in a few left the potential's cell as it was.", "In our tests the cohesive energies of 22 transition metals missed by 0.4 eV per atom on average, and a compound carries its elements' errors in proportion.", "The states at the Fermi level are averaged over about 0.1 eV.", "A label such as Sr1 counts that element's sites, in the structure's order.", "The formation energy is relative to fcc Sr (ferromagnetic in r²SCAN, unlike the real metal; the moments lower that metal by about 8 meV per Sr atom), fcc Au and hcp Zn.", "Our list of phases has no other structure of this formula, so none was compared."], "caution": "Some of these results are doubtful; see the notes after them.", "structure": {"cell": {"a": 21.166, "b": 5.309, "c": 7.912, "beta": 104.88}, "sites": [["Sr", "4i", 0.0917, 0, 0.4414], ["Sr", "4i", 0.1731, 0, 0.9691], ["Sr", "4i", 0.2874, 0, 0.666], ["Sr", "4i", 0.4568, 0, 0.1973], ["Au", "4i", 0.3093, 0, 0.2797], ["Zn", "2a", 0, 0, 0]], "relaxed_in": "r²SCAN", "before_relaxation": {"source": "a calculated one from the Alexandria database", "space_group": "C2/m", "cell": {"a": 20.825, "b": 5.375, "c": 8.014, "beta": 105.01}, "sites": [["Sr", "4i", 0.0938, 0, 0.4565], ["Sr", "4i", 0.1716, 0, 0.9726], ["Sr", "4i", 0.2895, 0, 0.6683], ["Sr", "4i", 0.4616, 0, 0.205], ["Au", "4i", 0.3107, 0, 0.2828], ["Zn", "2a", 0, 0, 0]]}}, "values": {"formation_energy_eV_per_atom": -0.279, "energy_above_hull_meV_per_atom": 85, "cohesive_energy_eV_per_atom": 2.34, "band_gap_eV": 0.0, "states_at_fermi_level_per_eV_per_atom": 0.96, "unenhanced_sommerfeld_coefficient_mJ_per_K2_per_mol_of_atoms": 2.27, "density_g_per_cm3": 4.48, "volume_Å3_per_atom": 39.05, "magnetic_order": "ferromagnetic", "kind_of_order_is_decided_in_this_method": false, "net_moment_μB_per_formula_unit": 0.19, "formation_energy_with_spin_orbit_eV_per_atom": -0.285, "band_gap_with_spin_orbit_eV": 0.0, "dimensions_of_bonding": 3, "is_polar": false, "nearest_neighbours_Å": {"Sr–Au": 3.21, "Sr–Zn": 3.32}, "neighbours": {"Sr1": "1 Zn at 3.53 Å, 2 Au at 3.73 Å and 9 Sr at 3.93 to 4.22 Å", "Sr2": "3 Au (1 at 3.27 and 2 at 3.38 Å), 1 Zn at 3.73 Å and 8 Sr at 3.80 to 4.13 Å", "Sr3": "3 Au (1 at 3.21 and 2 at 3.45 Å) and 8 Sr at 3.78 to 4.07 Å", "Sr4": "2 Zn at 3.32 Å, 1 Au at 3.35 Å and 7 Sr at 3.80 to 4.22 Å", "Au": "9 Sr at 3.21 to 3.73 Å", "Zn": "8 Sr (4 at 3.32, 2 at 3.53 and 2 at 3.73 Å) [cube]"}, "lowest_mixture_of_other_formulas": [{"formula": "Sr5Au2", "space_group": "C2/c", "share_of_atoms": 0.636, "formation_energy_eV_per_atom": -0.513, "structure_is_by_analogy": true}, {"formula": "SrZn", "space_group": "Pnma", "share_of_atoms": 0.182, "formation_energy_eV_per_atom": -0.201, "structure_is_from": "the Materials Project"}, {"formula": "Sr", "share_of_atoms": 0.182}], "energy_above_that_mixture_meV_per_atom": 85}, "notes_on_the_results": {"notes": ["The magnetic order is undecided, since no order with opposed spins was tried. DFT often gives a metal weak moments that the real one lacks, so this one's may not be real.", "Its states at the Fermi level have no value with spin–orbit coupling, since the ground state and the further runs with it and without it don't all have the same net moment, which may or may not be the coupling's doing."]}, "run_times": {"relaxation_and_ground_state": ["The learned potential PET-MAD, first guess at the structure, which DFT may not use (11 atoms): 15 s on 4 vCPUs (Intel Xeon).", "r²SCAN single point, 2 runs (11 atoms): 11 s (100 k-points, light settings) and 32 s (24 k-points, spin-polarised) on 4 vCPUs (AMD EPYC).", "r²SCAN single point, 2 runs (11 atoms, 100 k-points, spin-polarised, light settings): 31 to 46 s each on 16 vCPUs.", "r²SCAN relaxation, 3 runs (11 atoms): from 14 s (225 k-points, 4 steps) to 2.2 min (120 k-points, spin-polarised, 8 steps) on 16 vCPUs, summing to 3.6 min.", "r²SCAN single point with band energies (11 atoms, 225 k-points, bands at 172 k-points, spin-polarised): 1.8 min on 16 vCPUs (Intel Xeon).", "r²SCAN single point with density of states (11 atoms, 48 k-points, 384-point k-mesh for the density of states, spin-polarised): 45 s on 16 vCPUs (Intel Xeon).", "r²SCAN+SOC single point with density of states (11 atoms, 48 k-points, 384-point k-mesh for the density of states): 3.5 min on 16 vCPUs (Intel Xeon).", "Together these used 3.0 vCPU-hours."]}}